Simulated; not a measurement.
{"formula": "CdGaSbSe", "space_group": "R3m", "property": "point defect", "of": {"defect": "Mg on Ga's site"}, "method": {"name": "r²SCAN+rVV10 supercell at one k-point, searched from several starting structures in PBEsol, corrected for its size, and set against HSE06's band edges", "program": "VASP 6.6.1, with our DFT code for the band edges and the permittivity, and pydefect 0.10.1 for the correction", "known_error": "Twenty-four acceptors' levels were 0.26 eV from measured ones on average, and mostly too deep; formation energies were 0.5 eV off for Schottky and Frenkel pairs, nearly all in halides, and a like calculation of neutral oxygen vacancies was 0.8 eV off."}, "notes": ["Charges from +1 to −1 were calculated, in a supercell of 48 atoms whose images lie 11.4 Å apart. There, at one mean-value k-point, away from Γ, VASP relaxed eight defect structures with PBEsol, and then, with r²SCAN+rVV10, the best at each charge that the defect held. A relaxation stops, often at its first step in the second functional, once it is predicted to gain under 4 meV more in the first or 8 meV in the second, and that gain is counted. One that runs out of steps may have up to 50 meV left. The size correction (after Kumagai and Oba) uses a static permittivity of 12.5 to 12.9 by axis.", "Only the nearest neighbours are listed, so longer bonds may be left out.", "The remaining notes are on the crystal's structure and ground state.", "Without spin–orbit coupling, a narrow gap in r²SCAN+rVV10 of a compound of Sb, Te, Hg or Tl can be too wide as well as too narrow.", "With spin–orbit coupling a gap in r²SCAN+rVV10 is usually too narrow, so it needn't be nearer the real one than the gap without."], "structure": {"cell": {"a": 4.305, "c": 21.238}, "sites": [["Cd", "3a", 0, 0, 0], ["Ga", "3a", 0, 0, 0.4956], ["Sb", "3a", 0, 0, 0.8692], ["Se", "3a", 0, 0, 0.3799]], "relaxed_in": "r²SCAN+rVV10", "starting_structure": "a guess, made by putting other elements into a structure that a learned potential had relaxed, and scaling its cell"}, "values": {"host_band_gap_eV": 0.97, "stable_charges": [0, -1], "transition_levels": [{"charges": "0/-1", "above_valence_band_eV": 0.03, "below_conduction_band_eV": 0.94, "kind": "shallow acceptor"}], "formation_energy_with_fermi_level_at_valence_band_top_eV": {"0": 1.65, "-1": 1.68}, "formation_energy_with_fermi_level_in_mid_gap_eV": 1.19, "growth_for_these_energies": {"favours_the_defect": "most", "chemical_potentials_from_elements_at_0_K_eV": {"Mg": -1.49, "Ga": -0.25}, "in_equilibrium_with": ["the phases into which the crystal would decompose, in its place", "solid CdSe from the Materials Project", "solid GaSb from the Materials Project", "solid CdSb from the Materials Project", "solid MgSe from the Materials Project"]}}, "ground_state": {"method": "r²SCAN+rVV10", "program": "our DFT code", "energy_above_hull_meV_per_atom": 13, "magnetic_order": "none"}, "notes_on_the_results": {"notes": ["Aligned by the mean electrostatic potential, HSE06's valence-band top lies 0.16 eV below r²SCAN+rVV10's, and its conduction-band bottom 0.22 eV above r²SCAN+rVV10's, whose gap is 0.59 eV with the supercell's settings. These values leave out spin–orbit coupling, which narrows the ground state's gap by 0.20 eV. Unless it is said below, a deep level stays put while those edges move, so its depth changes by that edge's shift.", "The level (0/−1) is shallow: no deeper state of its hole was found by a search that began in PBEsol, and a hydrogen-like model with a calculated band mass of 0.31 free-electron masses binds it by roughly 0.026 eV.", "At a charge of −1, it has 1 Se at 2.48 Å and 3 Sb at 2.73 Å, where Ga had 1 Se at 2.46 Å and 3 Sb at 2.63 Å.", "These energies put the crystal 13 meV per atom above its competing phases of other formulas, which is within the functional's error, so it is taken as level with them, which narrows the chemical potentials' range or fixes them."]}, "run_times": {"this_property": ["Our DFT code, r²SCAN single point, 2 runs (4 atoms): 6 s (108 k-points) and 8 s (392 k-points) on 4 vCPUs (AMD EPYC).", "Our DFT code, r²SCAN single point with band energies, 4 runs (4 atoms, 196 k-points): from 7 s (bands at 21 k-points) to 24 s (bands at 150 k-points) on 4 vCPUs (AMD EPYC), summing to 47 s.", "Our DFT code, HSE06 single point with band energies (4 atoms, 196 k-points, bands at 3 k-points): 65 s on 16 vCPUs (AMD EPYC).", "Our DFT code, r²SCAN single point with band energies (4 atoms, 196 k-points, bands at 4 k-points): 8 s on 4 vCPUs (AMD EPYC).", "Our DFT code, r²SCAN DFPT Γ-point phonons, permittivity and Born charges with their ground state (4 atoms, 392 k-points, further k-points of its own for the field's response): 49 s on 16 vCPUs (AMD EPYC).", "pydefect, finite-size charge corrections, 7 runs: 2 s each on 4 vCPUs (AMD EPYC), summing to 14 s.", "Its runs, timed or not, include those on the perfect crystal, and any on an element, but not those behind its hull of competing phases."]}}